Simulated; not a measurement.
{"formula": "Mg2GeSe4", "space_group": "Pnma", "property": "relaxed structure and ground state", "method": {"name": "r²SCANh", "program": "dft", "in_general": "The crystal is relaxed with density functional theory in a plane-wave PAW code, using r²SCANh, a hybrid of r²SCAN with a tenth of exact exchange, with spin. DFT starts from a learned potential's guess (PET-MAD or PET-OMat) where that lies near the starting structure, and from the starting structure too where the guess goes far. A few collinear magnetic orders are tried wherever a moment survives, and the relaxation keeps the starting symmetry unless such an order lowers it. All this is at 0 K, for perfectly ordered crystals, without zero-point energy, spin–orbit coupling, a Hubbard U or long-range dispersion forces. Here r²SCAN relaxes each crystal first and searches its magnetic orders. r²SCANh then relaxes it again on a coarser k-mesh, and its energy is corrected to the usual mesh by the change that r²SCAN shows between the two. That leaves an error of about 2 meV per atom in an insulator, and up to 20 in a metal. Where both functionals give a crystal no moments and a gap of over 0.15 eV, and r²SCAN shows that the coarser mesh displaces its structure, that is corrected in the same way."}, "structure": {"cell": {"a": 13.481, "b": 7.841, "c": 6.329}, "sites": [["Mg", "4a", 0, 0, 0], ["Mg", "4c", 0.2311, 0.25, 0.4969], ["Ge", "4c", 0.4115, 0.25, 0.9109], ["Se", "4c", 0.0706, 0.25, 0.7476], ["Se", "4c", 0.4073, 0.25, 0.2781], ["Se", "8d", 0.1679, 0.5161, 0.246]], "relaxed_in": "r²SCANh", "starting_structure": "a calculated one from the Materials Project", "before_relaxation": {"space_group": "Pnma", "cell": {"a": 13.5, "b": 7.854, "c": 6.338}, "sites": [["Mg", "4a", 0, 0, 0], ["Mg", "4c", 0.2308, 0.25, 0.4973], ["Ge", "4c", 0.4114, 0.25, 0.9104], ["Se", "4c", 0.0708, 0.25, 0.7481], ["Se", "4c", 0.4071, 0.25, 0.2784], ["Se", "8d", 0.1681, 0.5156, 0.245]]}}, "values": {"volume_Å3_per_atom": 23.89, "density_g_per_cm3": 4.34, "formation_energy_eV_per_atom": -1.024, "band_gap_eV": 2.49, "least_direct_gap_eV": 2.63, "magnetic_order": "none"}, "notes_on_the_results": {"notes": ["Relaxed Mg₂GeSe₄: space group Pnma, 28 atoms in the primitive cell, 23.89 Å³ per atom, 4.34 g/cm³", "Neighbours: Mg1 has 6 Se (2 at 2.70, 2 at 2.72 and 2 at 2.75 Å) [MgSe₆ octahedron, angles 83 to 97°]. Mg2 has 6 Se at 2.68 to 2.78 Å [MgSe₆ octahedron, angles 82 to 98°]. Ge has 4 Se (1 at 2.32 and 3 at 2.37 Å) [GeSe₄ tetrahedron, angles 102 to 116°]. Se1 has 1 Ge at 2.37 Å and 3 Mg (1 at 2.68 and 2 at 2.70 Å). Se2 has 1 Ge at 2.32 Å and 3 Mg (2 at 2.72 and 1 at 2.75 Å). Se3 has 1 Ge at 2.37 Å and 3 Mg (1 at 2.75, 1 at 2.76 and 1 at 2.78 Å). The shortest Mg–Ge distance is 3.47 Å and Mg–Mg 3.92 Å.", "Formation energy: −1.024 eV per atom, from hcp Mg (space group P6_3/mmc), Ge (space group Fd-3m) and trigonal Se (space group P3_121).", "Magnetism: no moments.", "r²SCAN had relaxed the crystal to 24.02 Å³ per atom.", "Band gap (r²SCANh): 2.49 eV, indirect, from Γ to a point near k = (0, 0, 0.33). The least direct gap is 2.63 eV, at a point near k = (0, 0, 0.3). On this structure r²SCAN's gap is 1.91 eV, and its least direct gap is 2.06 eV. Here k is in the reciprocal axes of the conventional cell."]}, "run_times": {"this_calculation": ["The learned potential PET-MAD, first guess at the structure, which DFT may not use (28 atoms): 11 s on 4 vCPUs (Intel Xeon).", "r²SCAN single point, 2 runs (28 atoms): 11 s (8 k-points) and 48 s (18 k-points, spin-polarised) on 4 vCPUs (AMD EPYC).", "r²SCAN single point, 2 runs (28 atoms, 72 k-points): 17 to 18 s each on 16 vCPUs (Intel Xeon).", "r²SCAN relaxation (28 atoms, 18 k-points, 4 steps): 14 s on 16 vCPUs (Intel Xeon).", "r²SCANh relaxation (28 atoms, 8 k-points, 5 steps): 85 s on 16 vCPUs (AMD EPYC).", "r²SCAN single point with band energies, 2 runs (28 atoms, 18 k-points): 15 s (bands at 23 k-points) and 27 s (bands at 37 k-points) on 16 vCPUs (AMD EPYC).", "r²SCANh single point with band energies (28 atoms, 18 k-points, bands at 1 k-point): 33 s on 32 vCPUs (AMD EPYC).", "Together these used 69 vCPU-minutes."]}}